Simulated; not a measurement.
{"formula": "YFeRhSi2", "space_group": "I-4m2", "property": "relaxed structure and formation energy", "method": {"name": "r²SCAN", "program": "dft", "known_error": "On magnetic metals in our tests, it missed measured formation enthalpies by 0.08 eV per atom and volumes by 2% on average. Its competing phases and elements may have used any of our builds. Put on one zero, their energies agreed within 0.13 meV per atom in nine of ten, but about one magnetic run in fifty ended in another state."}, "notes": ["A learned potential took the relaxation's first steps, and DFT finished it. No distortion of lower symmetry was looked for, except any that an order of spins or orbitals brings, so the crystal may be unstable against one.", "The hull is built from a list of measured and predicted phases of these elements, in the same method. Most of those were relaxed by a learned potential and then loosely by DFT, which in a few left the potential's cell as it was.", "In our tests the cohesive energies of 22 transition metals missed by 0.4 eV per atom on average, and a compound carries its elements' errors in proportion.", "The states at the Fermi level are averaged over about 0.1 eV.", "The formation energy is relative to hcp Y (ferromagnetic in r²SCAN, unlike the real metal; the moments lower that metal by about 40 meV per Y atom), ferromagnetic bcc Fe, fcc Rh and diamond Si.", "Our list of phases has no other structure of this formula, so none was compared.", "r²SCAN puts the magnetic metals Cr, Fe and Co too low in energy beside many of their compounds, so one that has been made can seem unstable, most of all where that element is among its competing phases. In our tests, the formation energies of CoSb, Co₂P, Zr₂Co, HfCo₂, FeGe, FeSi and Cr₃Si lay about 0.1 to 0.2 eV per atom above measured ones, but those of Pt's alloys with Cr or Fe (CrPt₃, FePt, FePt₃ and Fe₃Pt) lay about as far below.", "r²SCAN can give a metal moments that are too large, or that the real one lacks, and can choose the wrong order."], "structure": {"cell": {"a": 4.016, "c": 9.769}, "sites": [["Y", "2a", 0, 0, 0], ["Fe", "2c", 0, 0.5, 0.25], ["Rh", "2d", 0, 0.5, 0.75], ["Si", "4e", 0, 0, 0.373]], "relaxed_in": "r²SCAN", "before_relaxation": {"source": "a calculated one, made by putting other elements into a structure from the Materials Project or the Crystallography Open Database and relaxing it with the learned potential PET-OMat", "space_group": "I-4m2", "cell": {"a": 4.023, "c": 9.716}, "sites": [["Y", "2a", 0, 0, 0], ["Fe", "2c", 0, 0.5, 0.25], ["Rh", "2d", 0, 0.5, 0.75], ["Si", "4e", 0, 0, 0.3715]]}}, "values": {"formation_energy_eV_per_atom": -0.857, "energy_above_hull_meV_per_atom": 29, "cohesive_energy_eV_per_atom": 5.57, "band_gap_eV": 0.0, "states_at_fermi_level_per_eV_per_atom": 0.44, "unenhanced_sommerfeld_coefficient_mJ_per_K2_per_mol_of_atoms": 1.03, "density_g_per_cm3": 6.4, "volume_Å3_per_atom": 15.76, "magnetic_order": "antiferromagnetic", "kind_of_order_is_decided_in_this_method": true, "net_moment_μB_per_formula_unit": 0.0, "dimensions_of_bonding": 3, "is_polar": false, "nearest_neighbours_Å": {"Fe–Si": 2.34, "Rh–Si": 2.34, "Y–Si": 3.1}, "neighbours": {"Y": "8 Si at 3.10 Å, 4 Fe at 3.16 Å and 4 Rh at 3.16 Å [2 more Si at 3.64 Å]", "Fe": "4 Si at 2.34 Å, 4 Rh at 2.84 Å and 4 Y at 3.16 Å", "Rh": "4 Si at 2.34 Å, 4 Fe at 2.84 Å and 4 Y at 3.16 Å", "Si": "2 Fe at 2.34 Å, 2 Rh at 2.34 Å, 1 Si at 2.48 Å and 4 Y at 3.10 Å [1 more Y at 3.64 Å]"}, "lowest_mixture_of_other_formulas": [{"formula": "YFe2Si2", "space_group": "I4/mmm", "share_of_atoms": 0.5, "formation_energy_eV_per_atom": -0.578, "structure_is_from": "the Materials Project"}, {"formula": "YRh2Si2", "space_group": "I4/mmm", "share_of_atoms": 0.5, "formation_energy_eV_per_atom": -1.194, "structure_is_from": "the Materials Project"}], "energy_above_that_mixture_meV_per_atom": 29}, "run_times": {"relaxation_and_ground_state": ["r²SCAN single point, 15 runs: from 4 s (5 atoms, 400 k-points, light settings) to 61 s (10 atoms, 576 k-points, spin-polarised) on 4 vCPUs, summing to 4.7 min.", "r²SCAN relaxation, 7 runs (spin-polarised): from 20 s (5 atoms, 512 k-points, 6 steps) to 64 s (5 atoms, 512 k-points, 10 steps) on 4 vCPUs, summing to 4.8 min.", "r²SCAN single point with band energies (10 atoms, 576 k-points, bands at 424 k-points, spin-polarised): 31 s on 16 vCPUs (AMD EPYC).", "Together these used 46 vCPU-minutes."]}}